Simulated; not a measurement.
{"step": "SiBr3CH3* → SiBr3* + CH3*", "face": "Mo(110)", "about": "Part of a network of reactions for the thermal atomic layer deposition of Mo on itself. The slab was cut from the crystal at rev-vdW-DF2's lattice (a = 3.149 Å), and is 6.7 Å thick, with its lowest 50% of atoms held. In rev-vdW-DF2's tests of this slab with Cl, CO and an adatom, a finer k-mesh than the energies' moved an energy of adsorption by up to 0.03 eV (1.5%), a wider cell (where the site was the same) by 0.02 eV (0.8%), and more held layers by 0.02 eV (0.9%), where the percentages are of those energies' mean size. ", "method": "Plane-wave PAW DFT in our DFT code. rev-vdW-DF2 made the structures and vibrations, from starts that learned potentials proposed, and r²SCAN+rVV10, optB88-vdW and RPBE are single points on those structures. optB88-vdW is close kin to rev-vdW-DF2, so their agreement shows little, and RPBE has no dispersion, so it binds large fragments too weakly. A star marks what is adsorbed. Each fragment is alone in its cell on a clean face, where a film that grows is crowded and rough. Energies are electronic, with no zero-point energy unless they say so. The slab is Mo64, with its lowest 32 atoms held, in a cell of 1.12 nm² by 25 Å, with a dipole correction. Its k-mesh is 2×2 shifted for structures and 3×3 for energies, which are extrapolated from a Gaussian smearing of 0.2 eV. Each energy had a search for lower electronic states. rev-vdW-DF2's also tested for a magnet, and the other methods have spin only where it found one. Reactants and products are each at their lowest found, and apart, from runs that aren't among those timed here. For a metal complex that any cycle doses, a whole silane, H2, O2, O3 and N2O, that is only among the forms in which it lands from the gas.", "search": "The learned potential PET-MAD began 36 scans and 80 guesses with the bonds half made, and refined the lowest. Another learned potential climbed from 32 copies of the lowest tops.", "known_errors": ["Against 9 binding energies of H, O and small molecules on Ru, Rh and Ir, derived from measurements, the mean absolute error was 0.33 eV (29% of the mean size) in rev-vdW-DF2, 0.49 (43%) in r²SCAN+rVV10, 0.33 (29%) in optB88-vdW and 0.29 (25%) in RPBE. In rev-vdW-DF2, all of them were too strong. RPBE's error is mostly that of NH₃ and two alkanes, which it binds too weakly or not at all. In rev-vdW-DF2, 7 differences between them of over 0.2 eV (0.61 on average) were 25% off, and 100% had the right sign. So rev-vdW-DF2 missed our pass mark (0.2 eV and 25%, with differences under 50% off and 85% right in sign). Trends between faces are barely tested. No measured case had a halogen, a precursor or a large ligand, or was on Mo or a compound.", "A random 162 steps were searched again on PET-MAD alone, about three times as hard and from another seed. In rev-vdW-DF2 its top was over 0.1 eV lower (about 14% of a typical barrier) in 24, and that much higher in 11. Only 10 of the lower ones were converged saddles that lead to the products, and those were at most 0.5 eV lower.", "As a test of the program alone, VASP made r²SCAN+rVV10 single points on the same structures for 1099 steps of smaller fragments without spin. Its barriers differed from our DFT code's by a mean 0.004 eV (0.6% of their mean size), and by at most 0.03."], "outcome": "Its barrier is unknown, which doesn't show that the step is slow. DFT converged no saddle on the lowest proposed path, and gave no sound estimate of its top.", "reaction_energy_eV": {"rev-vdW-DF2": -0.92, "r²SCAN+rVV10": -0.85, "optB88-vdW": -0.85, "RPBE": -0.39, "range": "0.53 eV, 70% of their mean size (0.07 eV without RPBE)", "signs": "agree"}, "notes": ["SiBr3CH3* is taken as it lands from the gas, with no full bond from its Si to the slab. A form with one may be much lower, and may be the one in which it lands on another face."], "run_times": ["a search for a fragment's poses with the learned potential PET-MAD (72 atoms): 412 s on 16 vCPUs (Intel Xeon).", "a search for a step's saddles with the learned potential PET-MAD (72 atoms): 2,342 s on 16 vCPUs (AMD EPYC).", "rev-vdW-DF2 search for a saddle and its ends in our DFT code, with the learned potential PET-MAD choosing the steps (72 atoms): 4,315 s on 16 vCPUs (AMD EPYC).", "rev-vdW-DF2 relaxation of a slab in our DFT code (64 atoms): 29 s on 16 vCPUs (AMD EPYC).", "rev-vdW-DF2 single point on a slab in our DFT code, with a search for lower electronic states, 2 runs (64 atoms): 20 to 281 s each on 16 vCPUs (AMD EPYC).", "r²SCAN+rVV10 single point on a slab in our DFT code, with a search for lower electronic states (64 atoms): 166 s on 16 vCPUs (AMD EPYC).", "optB88-vdW single point on a slab in our DFT code, with a search for lower electronic states (64 atoms): 41 s on 16 vCPUs (AMD EPYC).", "RPBE single point on a slab in our DFT code, with a search for lower electronic states (64 atoms): 45 s on 16 vCPUs (AMD EPYC).", "searches for saddles and their ends with a learned potential, and not DFT (72 atoms): 19 s on one shared H100.", "rev-vdW-DF2 relaxation of a held top in our DFT code, with the learned potential PET-MAD choosing the steps (72 atoms): 198 s on 16 vCPUs (AMD EPYC)."]}